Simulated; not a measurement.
{"formula": "Ti2SnO6", "space_group": "P-31m", "property": "point defect", "of": {"defect": "O vacancy"}, "method": {"name": "HSE06 supercell at one k-point, with the atoms held where r²SCAN left them after a search in PBEsol, and corrected for its size", "program": "VASP 6.6.1, with our DFT code for the band gap and the permittivities, and pydefect 0.10.1 for the correction", "known_error": "Seven anion vacancies' levels were 0.5 eV from measured ones on average."}, "notes": ["Charges from +2 to 0 were calculated, in a supercell of 72 atoms whose images lie 10.0 Å apart. There, at one mean-value k-point, away from Γ, VASP relaxed six defect structures with PBEsol, and then, with r²SCAN, the best at each charge that the defect held. A relaxation stops, often at its first step in the second functional, once it is predicted to gain under 4 meV more in the first or 8 meV in the second, and that gain is counted. One that runs out of steps may have up to 50 meV left. The size correction (after Kumagai and Oba) uses a static permittivity of 18 to 58 by axis.", "VASP then ran HSE06 on three of the defect's structures and on the perfect cell, with the atoms held. Those are the states that were stable in r²SCAN or might become so, and the hybrid hasn't tested any other charge. The valence-band top is the perfect cell's highest level, moved by r²SCAN's step from its k-point to the true top, and the gap of 3.5 eV is HSE06's by our DFT code. These values leave out spin–orbit coupling, which hardly changes the ground state's gap.", "In such a compound of Ti, HSE06's gap may be too wide as well as too narrow, and the levels' depths err with it.", "The remaining notes are on the crystal's structure and ground state.", "The gap in r²SCAN is typically 20 to 30% too narrow, by our tests."], "caution": "Some of these results are doubtful; see the notes after them.", "values": {"host_band_gap_eV": 3.47, "stable_charges": [2, 0], "further_charges_may_be_stable": true, "transition_levels": [{"charges": "+2/0", "above_valence_band_eV": 2.77, "below_conduction_band_eV": 0.7}]}, "structure": {"cell": {"a": 5.012, "c": 4.449}, "sites": [["Ti", "2c", "1/3", "2/3", 0], ["Sn", "1b", 0, 0, 0.5], ["O", "6k", 0.3435, 0, 0.2356]], "relaxed_in": "r²SCAN", "starting_structure": "a calculated one from the Alexandria database"}, "ground_state": {"method": "r²SCAN", "program": "our DFT code", "energy_above_hull_meV_per_atom": 45, "magnetic_order": "none"}, "notes_on_the_results": {"notes": ["As the Fermi level rises through the gap, the defect's charge goes from +2 to 0. (+2/0) lies 2.77 eV above the valence-band top and 0.70 eV below the conduction-band bottom. It takes more than one electron at once (negative U), and there the charge +1 lies 0.19 eV higher. No negative state was found to be stable in the gap.", "Counting from the valence-band top, the study from r²SCAN's energies, in the same gap, has (+2/0) at 2.69 eV.", "At a charge of +2, its 2 nearest Ti (at first 1.95 Å away) move about 0.3 Å outwards, and its nearest Sn (at first 2.09 Å away) moves about 0.25 Å outwards. At a charge of 0, its 2 nearest Ti (at first 1.95 Å away) move about 0.2 Å outwards, and its nearest Sn (at first 2.09 Å away) moves about 0.25 Å inwards.", "No run was made at a negative charge, since the search stops where PBEsol shows no level of the defect's own for more electrons, so such a state isn't ruled out."]}, "run_times": {"this_property": ["Our DFT code, r²SCAN single point (9 atoms, 5×5×5 k-mesh): 5 s on 4 vCPUs (Intel Xeon 6975P-C).", "Our DFT code, HSE06 single point with band energies (9 atoms, 5×5×5 k-mesh, bands at 5 k-points): 22 s on 16 vCPUs (AMD EPYC).", "Our DFT code, r²SCAN single point with band energies (9 atoms, 252 k-points, bands at 4 k-points): 5 s on 4 vCPUs (Intel Xeon 6975P-C).", "Our DFT code, r²SCAN DFPT Γ-point phonons, permittivity and Born charges with their ground state (9 atoms, 150 k-points, further k-points of its own for the field's response): 42 s on 4 vCPUs (Intel Xeon 6975P-C).", "pydefect, finite-size charge corrections, 9 runs: 2 to 5 s each on 4 vCPUs (Intel Xeon), summing to 26 s.", "Its runs, timed or not, include those on the perfect crystal, and the semilocal search for the defect's structures."]}}